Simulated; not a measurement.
{"formula": "Zr3Rh5", "space_group": "Cmmm", "property": "plasma frequency and Fermi velocity", "method": {"name": "r²SCAN", "program": "The DFT code and BoltzTraP2 26.3.1", "known_error": "In our tests on 28 metals, its plasma frequencies missed the measured ones by 13% in the median and were mostly too high, most of all in the magnets Fe and FeSn, at 1.7 and 2.6 times the measured."}, "notes": ["BoltzTraP2 interpolated the bands from 678 irreducible k-points. The sums over the Fermi surface are at 300 K, without spin–orbit coupling. The plasma frequency is Drude's, unscreened. All electrons are taken to have one mean free path λ, which isn't calculated. Correlations that make electrons heavier are left out."], "structure": {"cell": {"a": 7.203, "b": 8.531, "c": 4.278}, "sites": [["Zr", "2a", 0, 0, 0], ["Zr", "4j", 0, 0.2948, 0.5], ["Rh", "2b", 0.5, 0, 0], ["Rh", "4e", 0.25, 0.25, 0], ["Rh", "4h", 0.2144, 0, 0.5]], "relaxed_in": "r²SCAN", "starting_structure": "a calculated one from the Alexandria database"}, "values": {"plasma_frequency_eV": 3.32, "rms_fermi_velocity_1e5_m_per_s": 4.24, "resistivity_times_mean_free_path_1e-16_ohm_m2": 20.4, "lowest_plasma_frequency_eV": 2.93, "highest_plasma_frequency_eV": 3.57, "resistivity_times_mean_free_path_along_best_axis_1e-16_ohm_m2": 18.5, "resistivity_times_mean_free_path_along_worst_axis_1e-16_ohm_m2": 24.1}, "ground_state": {"method": "r²SCAN", "program": "dft", "energy_above_hull_meV_per_atom": 6, "magnetic_order": "none"}, "notes_on_the_results": {"notes": ["The plasma frequency is 3.57 eV along b, 3.42 along a and 2.93 along c, with a root mean square of 3.32. On their own k-mesh, these sums have 0.39 states per eV and atom at the Fermi level.", "The resistivity times λ is 18.5 × 10⁻¹⁶ Ω m² along b, 19.4 along a and 24.1 along c, with a harmonic mean of 20.4.", "The remaining notes are on the crystal's structure and ground state.", "The crystal lies 6 meV per atom above another structure of this formula, one from the Materials Project in space group Cmcm."]}, "run_times": {"this_property": ["r²SCAN single point with band energies (8 atoms, 336 k-points, bands at 112 k-points): 28 s on 4 vCPUs (Intel Xeon).", "r²SCAN single point with band energies, 4 runs (8 atoms, 336 k-points): from 15 s to 19 s (both of those: bands at 320 k-points) on 16 vCPUs (Intel Xeon), summing to 68 s.", "BoltzTraP2, band interpolation and Boltzmann transport, 3 runs (8 atoms, 7 bands): from 4 s (112 irreducible k-points) to 4 s (678 irreducible k-points) on 4 vCPUs (AMD EPYC), summing to 12 s.", "Together these used 21 vCPU-minutes."]}}